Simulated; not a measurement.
{"formula": "Fe3Ge", "space_group": "Pm-3m", "property": "dilute substitutional solute", "of": {"solute": "As"}, "method": {"name": "r²SCAN supercell, relaxed in a fixed cell and corrected for its strain", "program": "dft", "known_error": "In pure non-magnetic metals, plain r²SCAN missed 22 measured heats of solution by 0.13 eV on average and up to 0.5, 32 changes of volume by 0.6 Å³ and up to 3.8, with transition metals' the worst, and 18 bindings with a vacancy by 0.07 eV and up to 0.2, and all three heats at saturation were 0.3 to 0.7 eV too high; no compound was checked; no magnet was checked in this functional."}, "notes": ["One atom of As took the place of one of Ge or Fe in a ferromagnetic supercell of 64 atoms that repeats every 10.4 Å, and the atoms were relaxed in the fixed cell. Each of two unlike sites was calculated.", "The remaining notes are on the crystal's structure and ground state.", "r²SCAN can give a metal moments that are too large, or that the real one lacks, and can choose the wrong order."], "values": {"replaces": "Ge", "heat_of_solution_from_its_element_eV": -0.09, "chemical_potential_of_the_replaced_atom_for_that_heat_from_its_element_eV": -0.2, "heat_of_solution_at_saturation_eV": 0.09, "change_of_volume_Å3_per_solute_atom": 1.9}, "structure": {"cell": {"a": 3.663}, "sites": [["Fe", "3c", 0, 0.5, 0.5], ["Ge", "1a", 0, 0, 0]], "relaxed_in": "r²SCAN", "starting_structure": "a calculated one from the Materials Project"}, "ground_state": {"method": "r²SCAN", "program": "dft", "energy_above_hull_meV_per_atom": 0, "magnetic_order": "ferromagnetic"}, "notes_on_the_results": {"notes": ["Its heat of solution on Ge is −0.09 eV, counted from black As (space group Cmce, not its usual form), so dissolving it gives off heat. That is for the growth of the host that favours the solute most, with a chemical potential, counted from the element at 0 K, of −0.20 eV for Ge, in equilibrium with solid Fe₉Ge (structure by analogy). The heat would be 1.84 eV on Fe, in the growth that favours each. So those differences needn't be site preferences. The As prefers the site of Ge to that of Fe by 2.00 eV where the host is grown poorest in Ge, and the site of Ge to that of Fe by 1.73 eV where it is poorest in Fe. At saturation the heat on Ge is 0.09 eV, with chemical potentials, counted from the elements at 0 K, of −0.19 eV for As and −0.20 eV for Ge, in equilibrium with solid FeAs₂ from the Materials Project and solid Fe₉Ge (structure by analogy). That heat depends on how stable solid Fe₉Ge really is, for which only a predicted structure was used. The higher the heat at saturation, the less dissolves.", "With the As on Ge, relaxing moves the nearest atoms: 12 Fe by 0.01 Å outwards. The As stays on the site, and as nearest neighbours has 12 Fe at 2.60 Å. By the cell's stress and the host's bulk modulus, each atom of As would swell the crystal by 1.9 Å³, or 16% of a mean atom's volume. The As has next to no moment. It changes the crystal's net moment by +0.72 μB.", "On Fe the As would change the volume by +7.2 Å³, and has 8 Fe at 2.59 Å and 4 Ge at 2.70 Å.", "No site between the atoms was calculated. Each cell was relaxed again after the As had been pushed 0.3 Å off its place, so that no symmetry could hold it. That gained no more than 0.02 eV. A lower form may still have been missed. Zero-point motion and the entropy of vibrations are left out."]}, "run_times": {"this_property": ["Choice of a supercell: 2 s on 16 vCPUs (AMD EPYC).", "r²SCAN single point, 3 runs (4 atoms, 3,456 k-points, spin-polarised): 7 to 13 s each on 4 vCPUs (AMD EPYC), summing to 32 s.", "r²SCAN single point, 2 runs (64 atoms, 6×6×6 k-mesh, spin-polarised): 2.2 to 2.8 min each on 16 vCPUs (AMD EPYC).", "r²SCAN relaxation in a fixed cell, 6 runs (64 atoms, 3×3×3 k-mesh, spin-polarised): from 31 s (2 steps) to 5.7 min (5 steps) on 16 vCPUs (AMD EPYC), summing to 13 min.", "Together these used 4.9 vCPU-hours.", "Its runs, timed or not, include those on the perfect crystal, but not any shared ones behind its elements' energies and its competing phases."]}}